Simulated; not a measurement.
{"formula": "Li3CaMnN3", "space_group": "R-3", "property": "orbital make-up of the electronic states", "method": {"name": "r²SCAN, with Löwdin's projections of the states", "program": "our DFT code", "known_error": "In our tests on 61 crystals, our DFT code and VASP agreed within 0.05 eV on a centre and 1 point on a share nine times in ten, but another choice of orbitals often changes a share by 10 to 60% of itself, and typically moves a centre by 0.1 eV, or by 0.3 for an early metal's d and 0.7 for a metal's p."}, "notes": ["Our DFT code projects the states on free atoms' orbitals, made orthogonal by Löwdin's method, and our own script averages over energy, so counts and shares are approximate.", "A shell's centre is the mean energy of the middle 80% of its filled states, over all its element's atoms, and its marks are the means around their 10% and 90% points. Its count includes its share of the bonds, so a formally empty shell has one too.", "What a shell has below the lowest energy that is counted, as in the 2s bands of N, O and F, is left out, so its count can be short.", "Energies are from the valence-band top, and states are counted down to −12 eV. A shell may have gaps between its marks, so its centre is a mean and needn't be a level. Weight in a distant band can pull a mark far out, and the centre too.", "The shares of the highest filled and the lowest empty state are means over any states that are degenerate with them. Those within 0.3 eV can differ, since a flatter band nearby can outweigh that state.", "The rest of the states lies in shells that aren't named, such as most elements' outer s, or in no orbital, as between the atoms. Most metals' empty p shells aren't projected on, so their neighbours' counts and shares take in part of that weight.", "The empty d shell of Ca is projected on for the shares, and not for the counts.", "The d shell of Ca is wide enough to take in part of the neighbours' states, so its weight in the filled states can be too high.", "The remaining notes are on the crystal's structure and ground state.", "r²SCAN can choose the wrong magnetic order, or give one to a crystal that really has none."], "caution": "The crystal's structure or ground state is in some doubt; see the notes after the results.", "structure": {"cell": {"a": 5.698, "c": 18.412}, "sites": [["Li", "18f", 0.0237, 0.3927, 0.3708], ["Ca", "6c", 0, 0, 0.1625], ["Mn", "6c", 0, 0, 0.4363], ["N", "18f", 0.0058, 0.3017, 0.5868]], "relaxed_in": "r²SCAN", "starting_structure": "a calculated one from the Materials Project"}, "values": {"filled_shells": {"Mn 3d": {"electrons_per_atom": 5.2, "centre_eV": -3.22, "lower_mark_eV": -4.6, "upper_mark_eV": -0.4}, "N 2p": {"electrons_per_atom": 4.6, "centre_eV": -2.86, "lower_mark_eV": -4.3, "upper_mark_eV": -1.0}}, "shares_within_0.3_eV_of_the_valence_band_top_percent": {"N 2p": 49, "Mn 3d": 41, "Ca 3d": 4, "the rest": 6}, "shares_within_0.3_eV_of_the_conduction_band_bottom_percent": {"Mn 3d": 46, "N 2p": 32, "Ca 3d": 9, "the rest": 12}, "shares_of_the_highest_filled_state_percent": {"N 2p": 51, "Mn 3d": 40, "Ca 3d": 5, "the rest": 5}, "shares_of_the_lowest_empty_state_percent": {"Mn 3d": 45, "N 2p": 29, "Ca 3d": 10, "the rest": 16}}, "ground_state": {"method": "r²SCAN", "program": "our DFT code", "energy_above_hull_meV_per_atom": 0, "magnetic_order": "antiferromagnetic"}, "notes_on_the_results": {"notes": ["The remaining notes are on the crystal's structure and ground state.", "Without a U, the gap in r²SCAN of a compound with moments on an open d shell can be several times too narrow."]}, "run_times": {"this_property": ["Our DFT code, r²SCAN single point with density of states, 2 runs (16 atoms, 6×6×6 k-mesh, 12×12×12 k-mesh for the density of states, spin-polarised): 82 to 94 s each on 16 vCPUs (AMD EPYC).", "Of these, the runs added for the analysis of the shells (methods run: r²SCAN) used 22 vCPU-minutes.", "Of these, the runs added for the analysis of the band edges (methods run: r²SCAN) used 25 vCPU-minutes.", "A calculation may also rest on runs that weren't added for it."]}}